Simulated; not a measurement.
{"formula": "CsRb2TlCl4", "space_group": "P2/m", "property": "lattice thermal conductivity", "of": {"temperature_K": 600}, "method": {"name": "the phonons' Boltzmann equation with three-phonon, four-phonon and isotope scattering, and wave-like tunnelling between branches, on forces from r²SCAN+rVV10", "program": "The DFT code, phono3py 4.13 and FourPhonon 1.3, with our own scripts for the force constants", "known_error": "In our tests near 300 K, some in PBEsol, crystals that were too anharmonic for this method or had imaginary modes came out at 0.3 to 4 times the measured value."}, "notes": ["Cs and Rb are ordered here on sites with like surroundings, over which a real sample may mix them at random. The conductivity is the ordered model's. Scattering by disorder is left out, so the disordered alloy's may be several times lower, above all where it mixes unlike masses.", "An element's sites are numbered in the order in which the structure lists them.", "Wavevectors q are in the reciprocal axes of the conventional cell.", "The vibrations are calculated without spin–orbit coupling, which can shift them with such heavy atoms.", "The remaining notes are on the crystal's structure and ground state.", "Without spin–orbit coupling, the gap in r²SCAN+rVV10 of a halide of Tl or Pb is typically about 10% too narrow.", "With spin–orbit coupling a gap in r²SCAN+rVV10 is usually too narrow, so it needn't be nearer the real one than the gap without."], "caution": "Some of these results are doubtful; see the notes after them.", "values": {"conductivity_W_per_m_K": null}, "structure": {"cell": {"a": 8.059, "b": 4.658, "c": 8.1, "beta": 109.34}, "sites": [["Cs", "1a", 0, 0, 0], ["Rb", "1f", 0, 0.5, 0.5], ["Rb", "1g", 0.5, 0, 0.5], ["Tl", "1e", 0.5, 0.5, 0], ["Cl", "2m", 0.2591, 0, 0.7478], ["Cl", "2n", 0.2641, 0.5, 0.2594]], "relaxed_in": "r²SCAN+rVV10", "starting_structure": "a calculated one from the Alexandria database"}, "ground_state": {"method": "r²SCAN+rVV10", "program": "dft", "energy_above_hull_meV_per_atom": 31, "magnetic_order": "none"}, "notes_on_the_results": {"notes": ["The conductivity isn't settled, since in displacements as large as thermal motion's at 600 K the cubic forces are 51.1% of the harmonic ones, and we trust force constants of the lattice at rest only up to 30%. The fitted force constants give no imaginary phonon.", "Its phonons' widths are on average 38.0% of their frequencies, counting none as over 100%, where we trust this perturbation theory only up to 8%. Without four-phonon scattering, whose calculated rates are unsure once they are so high, the mean width would be 15.8%. The solution itself came to 0.38 W/(m K), as a mean over directions. That and the figures below may be far off, and count as no values. In our tests, crystals that were too anharmonic mostly came out at 0.4 to 0.9 times their measured conductivities, but CuI at 4 times. The force constants were fitted to the forces in 178 randomly displaced supercells, with Born charges found by perturbation theory with r²SCAN.", "By direction, the solution came to 0.38 W/(m K) along a, 0.38 along b and 0.38 along c.", "The heat capacity is 1.15 MJ/(m³ K). In displacements as large as classical thermal motion's, the cubic forces are 51% of the harmonic ones. The strongest bonds set that figure, which says little of a loosely held atom. Over all the modes, most of which carry little heat, the phonons' widths are on average 38.0% of their frequencies, and would be 15.8% without four-phonon scattering. Four-phonon collisions make 39% of the scattering of those that carry the heat.", "Half of the heat is carried by phonons below 23 cm⁻¹, and nine tenths below 68, in a spectrum that reaches 177. Half is carried by free paths of over 2.8 nm, in modes that hold 1.9% of the heat capacity. Half is carried by phonons that are faster than 1.4 km/s, and half by those that live longer than 1.8 ps. These medians follow whichever modes still carry the heat, so more scattering can raise them.", "By frequency, in steps of 10 cm⁻¹ from zero, the shares of the heat are 10, 33, 21, 12, 7, 4, 4, 3 and 2%, with 4% above 90. By branch, counted from the lowest at each wavevector, the first 6 carry 33, 22, 12, 8, 5 and 3%, and the other 18 together 18%.", "These are the 8 modes with the largest shares of the heat on this mesh of 1,377 wavevectors, each with its number of equivalent wavevectors, its frequency, speed and lifetime, and their joint share: branch 2 at q = (1/9, 1/17, 0), ×4, 11 cm⁻¹, 2.9 km/s, 4.6 ps, 1.4%; branch 3 at q = (1/9, 0, 0), ×2, 12 cm⁻¹, 2.4 km/s, 10 ps, 1.3%; branch 1 at q = (0, 1/17, 0), ×2, 4 cm⁻¹, 0.87 km/s, 93 ps, 1.3%; branch 2 at q = (0, 1/17, 1/9), ×4, 11 cm⁻¹, 2.9 km/s, 4.3 ps, 1.3%; branch 3 at q = (0, 0, 1/9), ×2, 12 cm⁻¹, 2.5 km/s, 9.0 ps, 1.1%; branch 1 at q = (0, 1/17, 1/9), ×4, 6 cm⁻¹, 0.92 km/s, 37 ps, 1.1%; branch 1 at q = (1/9, 0, −1/9), ×2, 5 cm⁻¹, 0.89 km/s, 62 ps, 1.1%; branch 1 at q = (1/9, 1/17, 0), ×4, 6 cm⁻¹, 0.92 km/s, 36 ps, 1.1%. The modes nearest Γ also stand for the longer waves that the mesh misses, so their shares, and those of the lowest frequencies, depend on the mesh. The four-phonon rates are sampled at random, so the lifetime and share of a mode that is scattered mostly that way can be far off.", "It would be 41% higher without four-phonon scattering, the same with one isotope of each element, and the same by relaxation times, which treat every collision as resisting the flow. Tunnelling between modes gives 51% of it, or 0.19 W/(m K), which is left out of the shares of the heat above. Our own correction for the longest sound waves, which phono3py's mesh samples poorly, gives 4% of the conductivity. In grains of 100 nm, whose walls scatter every phonon, it is 0.37 W/(m K), or 97% as much. That includes 0.19 W/(m K) of tunnelling, which was calculated again with the walls' scattering added to the modes' widths. Of the heat in those grains, tunnelling aside, half is carried below 24 cm⁻¹ and nine tenths below 69, and the lowest three branches carry 64%. Tunnelling isn't calculated again for the mean values without four-phonon scattering and with one isotope of each element, but is held at 0.19 W/(m K).", "By the fitted force constants, the lowest optical mode at Γ is 26 cm⁻¹, with 31% of its kinetic energy on Cs, 24% on Cl (12% on Cl2 and 12% on Cl1), 24% on Tl and 21% on Rb (13% on Rb2); and the lowest mode of the waves that double the cell, at q = (1/2, 0, 1/2), is 18 cm⁻¹, with 57% of its kinetic energy on Tl, 23% on Cl (22% on Cl1) and 21% on Rb (21% on Rb1). Under 40 cm⁻¹ the fit can be off by tens of cm⁻¹, and can hide a weak instability. A mode can be low because its atoms are heavy, so these shares needn't show which atom is held most loosely.", "At 600 K its phonons are strongly damped. Heat then also shifts their frequencies, which is left out, and can change the value by a third or more.", "A separate calculation of its harmonic spectrum, by frozen waves, found no imaginary mode at its own wavevectors."]}, "run_times": {"this_property": ["Drawing of randomly displaced supercells: 2 s on 4 vCPUs (AMD EPYC).", "r²SCAN+rVV10 single point, 122 runs: from 9 s (32 atoms, 2 k-points) to 26 s (40 atoms, 2 k-points) on 4 vCPUs (Intel Xeon), summing to 32 min.", "r²SCAN+rVV10 single point, 60 runs: from 4 s (40 atoms, 4 k-points) to 29 s (40 atoms, 6 k-points) on 16 vCPUs, summing to 9.8 min.", "r²SCAN DFPT permittivity and Born charges with their ground state (8 atoms, 32 k-points, further k-points of its own for the field's response): 38 s on 16 vCPUs (Intel Xeon).", "phono3py and FourPhonon, phonon Boltzmann transport with three-phonon scattering and randomly sampled four-phonon processes, after a fit of force constants to given forces (8 atoms, 1,377 three-phonon q-points): 6.2 min on 16 vCPUs (AMD EPYC).", "Together these used 6.6 vCPU-hours."]}}